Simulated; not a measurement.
{"formula": "Li4Sr3Si2N6", "space_group": "C2/m", "property": "Seebeck coefficient against doping and temperature", "of": {"carriers": "electrons"}, "method": {"name": "Boltzmann equation at a constant relaxation time, on r²SCAN's bands with spin–orbit coupling", "program": "The DFT code and BoltzTraP2 26.3.1", "known_error": "In our only tests with gaps over 1 eV in r²SCAN, on three oxides and TiCoSb, whose gaps reach 2.2 eV, it fell short of all 14 measured coefficients, typically by a third."}, "notes": ["BoltzTraP2 interpolated the bands from 387 k-points that symmetry leaves distinct, and misses further points near the edges by about 1 meV.", "Each mass is that of one parabolic band with as many electrons and the same conductivity or Seebeck coefficient.", "The values without an axis are for grains of all orientations side by side. In so low a symmetry the axes are the conductivity's principal ones, which are found anew at each doping and temperature.", "While one sign of carrier conducts, the coefficient depends on how the relaxation time changes with energy, and not on its length. The second set of values has scattering in proportion to the density of states, which in doped crystals missed measurements by more, nearly always falling short, and sometimes had the wrong sign.", "The highest power factor is sought among the dopings of 10¹⁷ to 10²¹ per cm³ that give the coefficient the carriers' own sign, and leave the Fermi level within 0.5 eV of the gap.", "Doping only moves the Fermi level in the static crystal's bands, which is crude at 10²¹ per cm³. Phonon drag and polarons are left out, and whether the crystal can be so doped or so heated isn't calculated.", "The remaining notes are on the crystal's structure and ground state.", "The gap in r²SCAN is typically 20 to 30% too narrow, by our tests."], "structure": {"cell": {"a": 6.116, "b": 9.649, "c": 6.193, "beta": 89.73}, "sites": [["Li", "8j", 0.1382, 0.324, 0.1206], ["Sr", "2a", 0, 0, 0], ["Sr", "4h", 0, 0.1919, 0.5], ["Si", "4i", 0.39, 0, 0.3277], ["N", "4i", 0.3185, 0, 0.6212], ["N", "8j", 0.1991, 0.3499, 0.7956]], "relaxed_in": "r²SCAN", "starting_structure": "a calculated one from the Materials Project"}, "values": {"net_doping_per_cm3": [1e+18, 1e+19, 1e+20, 1e+21], "seebeck_coefficient_microvolt_per_K": {"300 K": [-518, -321, -137, -33], "600 K": [-599, -401, -208, -64], "900 K": [-648, -450, -255, -91]}, "seebeck_coefficient_with_scattering_by_density_of_states_microvolt_per_K": {"300 K": [-484, -288, -112, -6], "600 K": [-563, -365, -174, -20], "900 K": [-605, -407, -212, -37]}, "seebeck_coefficient_by_axis_microvolt_per_K": {"best conducting": {"300 K": [-516, -318, -134, -29], "600 K": [-594, -396, -203, -57], "900 K": [-641, -442, -247, -81]}, "second": {"300 K": [-517, -320, -136, -32], "600 K": [-597, -400, -207, -61], "900 K": [-646, -448, -253, -126]}, "third": {"300 K": [-552, -354, -163, -51], "600 K": [-637, -439, -243, -94], "900 K": [-693, -495, -299, -92]}}, "conductivity_over_relaxation_time_1e18_per_ohm_m_s": {"300 K": [0.038, 0.38, 3.8, 34], "600 K": [0.037, 0.37, 3.7, 33], "900 K": [0.036, 0.36, 3.5, 31]}, "conductivity_over_relaxation_time_by_axis_1e18_per_ohm_m_s": {"best conducting": {"300 K": [0.085, 0.85, 8.3, 68], "600 K": [0.081, 0.81, 7.9, 66], "900 K": [0.076, 0.76, 7.5, 61]}, "second": {"300 K": [0.02, 0.2, 2.0, 18], "600 K": [0.02, 0.2, 2.0, 17], "900 K": [0.019, 0.19, 1.9, 17]}, "third": {"300 K": [0.0081, 0.082, 0.97, 16], "600 K": [0.011, 0.11, 1.1, 17], "900 K": [0.012, 0.12, 1.3, 16]}}, "fermi_level_above_the_conduction_band_bottom_eV": {"300 K": [-0.09, -0.03, 0.05, 0.31], "600 K": [-0.24, -0.12, 0.02, 0.3], "900 K": [-0.4, -0.22, -0.03, 0.28]}, "conductivity_mass_in_electron_masses": {"300 K": [0.75, 0.75, 0.75, 0.83], "600 K": [0.76, 0.76, 0.77, 0.85], "900 K": [0.79, 0.79, 0.8, 0.9]}, "seebeck_mass_in_electron_masses": {"300 K": [1.2, 1.2, 1.2, 1.1], "600 K": [1.1, 1.1, 1.1, 1.1], "900 K": [1.1, 1.1, 1.1, 1.1]}, "highest_power_factor_over_relaxation_time_1e10_W_per_m_K2_s": {"300 K": 7.0, "600 K": 17, "900 K": 30}, "doping_at_that_power_factor_per_cm3": {"300 K": 9e+19, "600 K": 2e+20, "900 K": 4e+20}, "seebeck_coefficient_at_that_power_factor_microvolt_per_K": {"300 K": -148, "600 K": -144, "900 K": -148}, "gap_of_these_bands_eV": 2.54}, "ground_state": {"method": "r²SCAN", "program": "dft", "energy_above_hull_meV_per_atom": 0, "magnetic_order": "none"}, "notes_on_the_results": {"notes": ["The bands have a gap of 2.54 eV, against a gap of 2.54 eV without spin–orbit coupling.", "Within 0.3 eV of their bottom, the conduction bands have minima at the zone-boundary point k = (0, 1, 0) (one valley) and at Γ (one valley, 0.28 eV higher). Here k is in the reciprocal axes of the conventional cell. Valleys with a barrier of under 15 meV between them count as one."]}, "run_times": {"this_property": ["r²SCAN+SOC single point with band energies, 3 runs (15 atoms, 48 k-points): from 14 s (bands at 63 k-points) to 28 s (bands at 157 k-points) on 16 vCPUs (AMD EPYC), summing to 64 s.", "BoltzTraP2, band interpolation and Boltzmann transport (15 atoms, 9 bands, 387 irreducible k-points): 7 s on 4 vCPUs (AMD EPYC).", "BoltzTraP2, band interpolation and search for valleys (15 atoms, 9 bands, 387 irreducible k-points): 4 s on 4 vCPUs (AMD EPYC).", "Together these used 18 vCPU-minutes."]}}